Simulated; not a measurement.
{"formula": "Rh10BP4", "space_group": "R-3m", "property": "orbital make-up of the electronic states", "method": {"name": "r²SCAN, with Löwdin's projections of the states", "program": "our DFT code", "known_error": "In our tests on 61 crystals, our DFT code and VASP agreed within 0.05 eV on a centre and 1 point on a share nine times in ten, but another choice of orbitals often changes a share by 10 to 60% of itself, and typically moves a centre by 0.1 eV, or by 0.3 for an early metal's d and 0.7 for a metal's p."}, "notes": ["Our DFT code projects the states on free atoms' orbitals, made orthogonal by Löwdin's method, and our own script averages over energy, so counts and shares are approximate.", "A shell's centre is the mean energy of the middle 80% of its filled states, over all its element's atoms, and its marks are the means around their 10% and 90% points. Its count includes its share of the bonds, so a formally empty shell has one too.", "Energies are from the Fermi level, and states are counted down to −12 eV, or −17 for B 2p and P 3p. A shell may have gaps between its marks, so its centre is a mean and needn't be a level. Weight in a distant band can pull a mark far out, and the centre too.", "Densities of states are of both spins, and are converged to about 5%, except beside narrow peaks and in dips. Those at the Fermi level are averaged over about 0.1 eV, so beside a steep edge they take in its tail.", "The rest of the states lies in shells that aren't named, such as most elements' outer s, or in no orbital, as between the atoms. Most metals' empty p shells aren't projected on, so their neighbours' counts and shares take in part of that weight."], "values": {"filled_shells": {"Rh 4d": {"electrons_per_atom": 8.2, "centre_eV": -2.92, "lower_mark_eV": -5.8, "upper_mark_eV": -0.8}, "B 2p": {"electrons_per_atom": 2.4, "centre_eV": -4.17, "lower_mark_eV": -5.7, "upper_mark_eV": -1.7}, "P 3p": {"electrons_per_atom": 3.3, "centre_eV": -5.79, "lower_mark_eV": -7.1, "upper_mark_eV": -2.6}}, "states_at_the_fermi_level_per_eV_per_atom": 0.4, "mean_states_per_eV_per_atom_in_ranges_from_the_fermi_level": {"−1.5 to 0 eV": 0.96, "−0.3 to 0 eV": 0.63, "0 to 0.3 eV": 0.34, "0 to 1.5 eV": 0.27}, "shares_at_the_fermi_level_percent": {"Rh 4d": 76, "P 3p": 9, "B 2p": 2, "the rest": 13}, "states_at_the_fermi_level_per_eV_per_atom_of_its_element": {"Rh 4d": 0.46, "B 2p": 0.14, "P 3p": 0.14}}, "structure": {"cell": {"a": 3.902, "c": 46.186}, "sites": [["Rh", "6c", 0, 0, 0.0468], ["Rh", "6c", 0, 0, 0.1495], ["Rh", "6c", 0, 0, 0.2524], ["Rh", "6c", 0, 0, 0.347], ["Rh", "6c", 0, 0, 0.4485], ["B", "3a", 0, 0, 0], ["P", "6c", 0, 0, 0.201], ["P", "6c", 0, 0, 0.3967]], "relaxed_in": "r²SCAN", "starting_structure": "a calculated one, made by putting other elements into a structure from the Materials Project or the Crystallography Open Database and relaxing it with the learned potential PET-OMat"}, "ground_state": {"method": "r²SCAN", "program": "our DFT code", "energy_above_hull_meV_per_atom": 38, "magnetic_order": "none"}, "notes_on_the_results": {"notes": ["Within 1.5 eV of the Fermi level the density of states, per eV and atom and averaged over about 0.1 eV, is highest (1.32) at the lower end of that range. Within 1.5 eV of the Fermi level it is lowest (0.18) at +1.20 eV."]}, "run_times": {"this_property": ["Our DFT code, r²SCAN single point with density of states (15 atoms, 11×11×11 k-mesh, 19×19×19 k-mesh for the density of states): 88 s on 16 vCPUs (AMD EPYC)."]}}